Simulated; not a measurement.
{"compound": "Ta(C5H15N2Si)2(C7H7)(NtBu)", "formula": "C21H46N5Si2Ta", "g_per_mol": 605.8, "ligands_with_charges_guessed_from_their_bond_lengths": {"C5H15N2Si": "CN(C)[N-][Si](C)(C)C, bound by 2 N", "C7H7": "[CH2-]c1ccccc1, bound by 1 C", "NtBu": "CC(C)(C)[N-2], bound by 1 N"}, "crystal": "The start is a measured structure (at 173 K, Gaess et al., 2007, doi:10.1021/ic062435e; COD 4333212). As it's used here, it's in P2_1/c and is made of molecules, with 4 C21H46N5Si2Ta in a primitive cell.", "method": "Plane-wave PAW DFT in VASP 6.6.1, at 520 eV, without spin–orbit coupling. rev-vdW-DF2 relaxed the crystal, with its cell and in its starting symmetry unless a mode at Γ proved clearly unstable, and the free molecule. r²SCAN-D4, r²SCAN+rVV10 and, in all but the dearest crystals, PBE0-D4 are single points on those structures. The compound is taken to stay this crystal and to evaporate whole: melting, other crystal forms, the loss of a ligand and decomposition weren't calculated, so a value doesn't show that it can be sublimed. Each molecule is in a cube that keeps it over 9 Å from its images, with a dipole correction. The crystal's k-mesh is 2×1×1 for its energies, in a primitive cell of 10.3×15.6×17.5 Å, and repeats over at least 10.5 Å for its relaxation. PBE0's exact exchange is cut off at 7 Å in both phases. No larger or smaller molecule was tried in the vapour. Its vibrations weren't calculated, so it has no vapour pressure, and the crystal's stability is untested.", "known_errors": ["In a check against measurements, rev-vdW-DF2 met our marks for enthalpies and temperatures, but missed our mark for changes between like compounds. They're mostly halides, carbonyls, cyclopentadienyls and β-diketonates, with no amide or alkoxide. Some vibrations, single points and gases' shapes were redone after its first scores.", "On 69 measured crystals the enthalpy's mean error was 13% in rev-vdW-DF2, 13% in r²SCAN-D4, 19% in r²SCAN+rVV10 and 11% in PBE0-D4, with biases of +8%, +3%, +17% and +3%. Part of that is the measurements', as two of one compound differ by 13% on average, in the 39 that have several. In rev-vdW-DF2 the change between 92 like pairs was off by 14 kJ/mol (81% of its mean size), with the right sign in 40 of the 53 changes of 10 kJ/mol or more.", "On 29, the kelvins at which a measured pressure is reached were off by 8%, 12%, 8% and 12%, in that order of methods, and the pressures by a mean 1.0, 1.6, 1.0 and 1.7 powers of ten. For the 16 metal-organics, hypothetical packings included, log10 of the calculated pressure over the measured one averaged +1.2, +1.9, +0.1 and +2.4, and 9 M(acac)3's entropies of sublimation were 12 to 20% too high, which r²SCAN+rVV10's high enthalpies offset.", "Hypothetical packings were off by 24% in 25 enthalpies and 15% in 6 temperatures, in rev-vdW-DF2. The worst temperature, ZrBr4's, was off by -44%.", "A second DFT program, our DFT code, repeated 44 early crystals' static energies on the same structures. It differed by a mean 1.5% in r²SCAN+rVV10, but was always lower in rev-vdW-DF2: by 4 to 7% for compounds with carbon, and by up to 18% for halides.", "In small crystals, 680 eV (six tested) or finer grids (five) moved the static energies by 0.6% at most. Another 3 Å on the least vacuum and the mesh's least repeat (eleven) moved them by up to 0.3%, or 2% in SbI3. A larger cell for the vibrations moved six crystals' entropies by up to 1.6%, and their lowest optical modes by up to 7%, but in 39 whose first cell had forces of over 0.04 eV/Å it moved the entropy by up to 6%, and in 17 of those a low mode by 10 to 58%. ", "For a random 30 early molecules of over 35 atoms, a longer search of the gas's shapes, from another seed, gained at most 0.6 kJ/mol (0.3% of the static energy). "], "spin": {"net_unpaired_electrons": "0", "about": "No other spin of the crystal's own molecule was calculated."}, "sublimation": [{"change": "Ta(C5H15N2Si)2(C7H7)(NtBu), crystal → Ta(C5H15N2Si)2(C7H7)(NtBu), gas", "static_energy_kJ_per_mol": {"rev-vdW-DF2": 148.1, "r²SCAN-D4": 130.8, "r²SCAN+rVV10": 150.7, "PBE0-D4": 126.2, "range": "24.5 kJ/mol, 18% of their mean size"}, "enthalpy_at_298_K_kJ_per_mol_guessed_as_2RT_less": {"rev-vdW-DF2": 143.2, "r²SCAN-D4": 125.9, "r²SCAN+rVV10": 145.8, "PBE0-D4": 121.2, "range": "24.6 kJ/mol, 18% of their mean size"}}], "parts_of_the_first_static_energy_kJ_per_mol": {"parting_the_rigid_molecules_in_rev-vdW-DF2": 154.3, "their_relaxing_in_the_gas_in_rev-vdW-DF2": -6.2, "the_D4_term_of_r²SCAN-D4": 91.8, "the_D4_term_of_PBE0-D4": 142.1}, "in_rev-vdW-DF2": {"mean_bonds_Å": {"measured": {"Ta–N": 2.082, "Ta–C": 2.235}, "relaxed_crystal": {"Ta–N": 2.1, "Ta–C": 2.237}, "gas": {"Ta–N": 2.106, "Ta–C": 2.243}}, "crystal": {"density_g_per_cm3": 1.431, "short_contacts_between_molecules_Å": {"C···H": 2.74, "H···H": 2.22, "C···C": 3.58}, "space_group": "P2_1/c", "hall_symbol": "-P 2ybc", "cell_Å_and_degrees": [17.487, 10.303, 15.65, 90.0, 94.534, 90.0], "fractional_sites": "Ta 0.2591 0.1387 0.6434; Si 0.2906 0.9553 0.4512; Si 0.0734 0.2867 0.6101; N 0.2212 0.9993 0.6961; N 0.3014 0.0696 0.5337; N 0.1737 0.2648 0.6165; N 0.3707 0.0997 0.5855; N 0.2305 0.3459 0.5796; C 0.5236 0.0357 0.8767; C 0.4492 0.9900 0.8852; C 0.5336 0.1470 0.8278; C 0.3862 0.0543 0.8449; C 0.4702 0.2124 0.7885; C 0.3948 0.1673 0.7957; C 0.1252 0.8325 0.6628; C 0.2557 0.7772 0.7320; C 0.1616 0.8989 0.8154; C 0.1912 0.8795 0.7262; C 0.4182 0.2003 0.5489; C 0.4166 0.9870 0.6172; C 0.2423 0.4717 0.6227; C 0.2174 0.3611 0.4864; C 0.1931 0.9940 0.3974; C 0.2919 0.7802 0.4872; C 0.3703 0.9715 0.3779; C 0.0261 0.2087 0.5109; C 0.0412 0.2027 0.7072; C 0.0468 0.4638 0.6117; C 0.3276 0.2350 0.7523; H 0.5731 0.9852 0.9082; H 0.4403 0.9035 0.9238; H 0.5913 0.1838 0.8202; H 0.3283 0.0160 0.8494; H 0.4789 0.3009 0.7516; H 0.0774 0.9026 0.6591; H 0.1028 0.7377 0.6819; H 0.1454 0.8232 0.5982; H 0.2766 0.7616 0.6682; H 0.2353 0.6835 0.7555; H 0.3044 0.8106 0.7756; H 0.2086 0.9306 0.8614; H 0.1373 0.8084 0.8397; H 0.1169 0.9743 0.8124; H 0.4485 0.1613 0.4950; H 0.4604 0.2360 0.5994; H 0.3810 0.2804 0.5249; H 0.3786 0.9173 0.6459; H 0.4448 0.9399 0.5645; H 0.4607 0.0196 0.6665; H 0.2964 0.5144 0.6042; H 0.2461 0.4572 0.6924; H 0.1953 0.5405 0.6046; H 0.2124 0.2648 0.4564; H 0.2668 0.4119 0.4625; H 0.1649 0.4185 0.4688; H 0.1513 0.0067 0.4460; H 0.1719 0.9151 0.3542; H 0.1937 0.0842 0.3594; H 0.2894 0.7167 0.4303; H 0.3449 0.7562 0.5270; H 0.2425 0.7559 0.5239; H 0.3565 0.9182 0.3176; H 0.4236 0.9287 0.4082; H 0.3820 0.0731 0.3617; H 0.9632 0.2178 0.5098; H 0.0400 0.1043 0.5095; H 0.0440 0.2529 0.4514; H 0.0685 0.1065 0.7136; H 0.9785 0.1893 0.7021; H 0.0574 0.2581 0.7662; H 0.0672 0.5190 0.5576; H 0.0694 0.5107 0.6718; H 0.9838 0.4729 0.6077; H 0.3455 0.3306 0.7288; H 0.2828 0.2515 0.7975"}, "gas": {"Ta(C5H15N2Si)2(C7H7)(NtBu)": {"search": "The learned potential OrbMol-v2 relaxed 40 shaken starts, with any groups turned, and no other isomer tried. DFT relaxed the shape that it has in the crystal's start, and the potential's lowest. They ended within 0.3 kJ/mol.", "ligand_atoms_at_bonding_distance": "Ta has 1 C and 5 N", "dipole_D": 4.24, "structure_Å": "Ta -0.032 0.213 -0.188; Si 2.060 -1.921 1.855; Si 1.657 0.419 -3.348; N -1.084 -1.149 -0.734; N 1.167 -0.530 1.300; N 1.100 0.824 -1.725; N 0.275 0.308 2.052; N 1.662 1.807 -0.815; C -4.347 1.417 3.291; C -4.435 0.597 2.162; C -3.372 2.417 3.325; C -3.548 0.755 1.100; C -2.489 2.576 2.255; C -2.538 1.736 1.125; C -0.881 -3.371 -1.708; C -2.529 -2.909 0.128; C -2.904 -1.937 -2.159; C -1.835 -2.316 -1.115; C 0.940 1.433 2.727; C -0.654 -0.396 2.955; C 1.407 3.197 -1.212; C 3.078 1.582 -0.506; C 3.022 -2.474 0.341; C 1.009 -3.374 2.436; C 3.224 -1.443 3.258; C 2.967 -0.930 -3.301; C 0.144 -0.197 -4.260; C 2.367 1.915 -4.248; C -1.542 1.857 0.030; H -5.038 1.289 4.126; H -5.204 -0.179 2.111; H -3.303 3.085 4.187; H -3.611 0.097 0.230; H -1.744 3.378 2.286; H -0.367 -2.972 -2.597; H -1.428 -4.282 -2.002; H -0.115 -3.646 -0.966; H -1.780 -3.200 0.881; H -3.117 -3.803 -0.139; H -3.203 -2.170 0.584; H -3.596 -1.189 -1.743; H -3.489 -2.821 -2.463; H -2.434 -1.503 -3.054; H 1.530 1.077 3.592; H 0.174 2.140 3.077; H 1.605 1.933 2.013; H -1.125 -1.222 2.408; H -0.113 -0.788 3.837; H -1.432 0.305 3.288; H 1.567 3.851 -0.340; H 0.366 3.292 -1.544; H 2.079 3.524 -2.026; H 3.203 0.556 -0.138; H 3.389 2.284 0.283; H 3.720 1.748 -1.392; H 2.336 -2.665 -0.500; H 3.565 -3.410 0.551; H 3.758 -1.724 0.012; H 1.659 -4.242 2.639; H 0.448 -3.159 3.358; H 0.286 -3.674 1.661; H 3.869 -2.293 3.534; H 2.671 -1.146 4.164; H 3.876 -0.603 2.970; H 3.277 -1.207 -4.322; H 2.577 -1.835 -2.810; H 3.868 -0.614 -2.752; H -0.326 -1.026 -3.712; H 0.412 -0.557 -5.267; H -0.606 0.602 -4.366; H 3.277 2.313 -3.773; H 1.635 2.733 -4.330; H 2.642 1.612 -5.273; H -0.997 2.813 0.128; H -2.035 1.845 -0.961"}}}, "run_times": ["r²SCAN single point on a molecule, to choose its spin, in VASP (75 atoms): 54 s on 32 vCPUs (AMD EPYC).", "rev-vdW-DF2 relaxation of a crystal and its cell in VASP (300 atoms): 2,974 s on 32 vCPUs (AMD EPYC).", "single points on a crystal, up to r²SCAN+rVV10, in VASP (300 atoms): 1,665 s on 32 vCPUs (AMD EPYC).", "single points on a crystal, up to PBE0, in VASP (300 atoms): 5,580 s on 32 vCPUs (AMD EPYC).", "rev-vdW-DF2 single point on a molecule in its crystal's shape, in VASP (75 atoms): 195 s on 32 vCPUs (AMD EPYC).", "a search of a molecule's shapes, with the learned potential OrbMol-v2 (75 atoms): 262 s on 8 vCPUs (Intel Xeon).", "rev-vdW-DF2 relaxation of a molecule in VASP, 2 runs (75 atoms): 1,180 to 1,384 s each on 32 vCPUs (AMD EPYC, Intel Xeon).", "single points on a molecule, up to r²SCAN+rVV10, in VASP (75 atoms): 464 s on 32 vCPUs (Intel Xeon).", "single points on a molecule, up to PBE0, in VASP (75 atoms): 381 s on 32 vCPUs (Intel Xeon)."]}